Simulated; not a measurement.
{"formula": "Sc6PS3", "space_group": "P2_1/m", "property": "Bader charges", "method": {"name": "r²SCAN, with Bader's analysis of the density", "program": "our DFT code", "known_error": "In our tests on over 100 crystals, our DFT code's and VASP's mean charges of an element differed by 0.01 e in the median, and by about 0.3 e at most, in perchlorates, where our DFT code's match a calculation with all the electrons."}, "notes": ["Sites are numbered by element in the order of the structure's list, and are given only where an element's atoms differ by 0.05 e or more.", "A Bader charge is not an oxidation state: in a salt it's usually smaller, and in an alloy it also counts how the atoms share the space.", "Our own script averages the atoms' charges, and gives any maximum of the density on a bond between two like atoms of a non-metal or metalloid to those atoms.", "Electrons between the atoms, as in an electride, count as an atom's unless the density has a maximum there."], "structure": {"cell": {"a": 10.624, "b": 3.623, "c": 10.985, "beta": 114.12}, "sites": [["Sc", "2e", 0.0382, 0.25, 0.4046], ["Sc", "2e", 0.2517, 0.25, 0.7571], ["Sc", "2e", 0.4022, 0.25, 0.5676], ["Sc", "2e", 0.4383, 0.25, 0.1209], ["Sc", "2e", 0.7714, 0.25, 0.7183], ["Sc", "2e", 0.8972, 0.25, 0.0562], ["P", "2e", 0.7906, 0.25, 0.4387], ["S", "2e", 0.025, 0.25, 0.7724], ["S", "2e", 0.4129, 0.25, 0.3412], ["S", "2e", 0.6553, 0.25, 0.0611]], "relaxed_in": "r²SCAN", "starting_structure": "a calculated one from the Alexandria database"}, "values": {"mean_charges_e": {"Sc": 1.26, "P": -2.15, "S": -1.81}, "charges_of_unlike_sites_e": {"Sc1": 1.39, "Sc2": 1.23, "Sc3": 1.45, "Sc4": 1.4, "Sc5": 1.27, "Sc6": 0.84, "S1": -1.86, "S2": -1.85, "S3": -1.72}, "mean_basin_volumes_Å3": {"Sc": 14.7, "P": 28.0, "S": 25.5}}, "ground_state": {"method": "r²SCAN", "program": "our DFT code", "energy_above_hull_meV_per_atom": 46, "magnetic_order": "none"}, "run_times": {"this_property": ["Our DFT code, r²SCAN single point with Bader charges (20 atoms, 216 k-points): 29 s on 16 vCPUs (Intel Xeon)."]}}